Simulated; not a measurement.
{"formula": "VAs2O7", "space_group": "P2_1", "property": "electric field gradients and quadrupole couplings", "method": {"name": "r²SCAN+U (U = 1 eV on V)", "program": "dft", "known_error": "In our tests on 74 crystals, none a known magnet or with a U, 83 quadrupole couplings lay typically 10% from the measured ones, but small ones can be far off, and in four salts with nearly degenerate d orbitals Fe's Mössbauer splittings were mostly 1.6 to 3 times too large."}, "notes": ["The gradients are for atoms at rest. Vzz is the tensor's principal value of largest size. A coupling is the size of eQVzz/h, for the isotope's tabulated quadrupole moment Q (Stone, IAEA, INDC(NDS)-0833, 2021). A site's number counts its element's sites in the structure's order.", "The gradients are those of the magnetic state, whose order, uneven filling of the orbitals or slight distortion can give a site a gradient or an asymmetry that the structure's symmetry forbids. Where it makes a site's atoms differ, the largest is given. An NQR line leaves out the hyperfine field of that order, which would split it.", "The remaining notes are on the crystal's structure and ground state.", "r²SCAN+U can choose the wrong magnetic order, or give one to a crystal that really has none.", "A U can give moments to a compound with one d electron that really has none, as it does the metal SrVO₃, and VO₂, whose ions really pair."], "caution": "The crystal's structure or ground state is in some doubt; see the notes after the results.", "structure": {"cell": {"a": 4.957, "b": 7.979, "c": 7.265, "beta": 106.88}, "sites": [["V", "2a", 0.2124, 0, 0.2274], ["As", "2a", 0.2184, 0.2722, 0.5931], ["As", "2a", 0.4031, 0.6749, 0.009], ["O", "2a", 0.1099, 0.1698, 0.386], ["O", "2a", 0.0715, 0.8218, 0.3415], ["O", "2a", 0.156, 0.5277, 0.9537], ["O", "2a", 0.2818, 0.8677, 0.0233], ["O", "2a", 0.397, 0.1206, 0.7576], ["O", "2a", 0.3817, 0.1791, 0.1317], ["O", "2a", 0.4179, 0.4414, 0.594]], "relaxed_in": "r²SCAN+U (U = 1 eV on V)", "starting_structure": "a calculated one from the Open Quantum Materials Database"}, "values": {"sites": {"V": {"Vzz_1e21_V_per_m2": 7.64, "asymmetry": 0.41, "isotope": "51V", "quadrupole_coupling_size_MHz": 9.61, "highest_NQR_line_MHz": 2.02}, "As1": {"Vzz_1e21_V_per_m2": 10.0, "asymmetry": 0.59, "Vzz_axis": "towards a neighbouring O", "isotope": "75As", "quadrupole_coupling_size_MHz": 75.2, "highest_NQR_line_MHz": 39.7}, "As2": {"Vzz_1e21_V_per_m2": 11.1, "asymmetry": 0.15, "Vzz_axis": "at 88° to its shortest bond (to O)", "isotope": "75As", "quadrupole_coupling_size_MHz": 83.5, "highest_NQR_line_MHz": 41.9}, "O1": {"Vzz_1e21_V_per_m2": 14.3, "asymmetry": 0.12, "isotope": "17O", "quadrupole_coupling_size_MHz": 8.83, "highest_NQR_line_MHz": 2.64}, "O2": {"Vzz_1e21_V_per_m2": 13.0, "asymmetry": 0.14, "isotope": "17O", "quadrupole_coupling_size_MHz": 8.07, "highest_NQR_line_MHz": 2.41}, "O3": {"Vzz_1e21_V_per_m2": 14.0, "asymmetry": 0.1, "isotope": "17O", "quadrupole_coupling_size_MHz": 8.64, "highest_NQR_line_MHz": 2.59}, "O4": {"Vzz_1e21_V_per_m2": 13.5, "asymmetry": 0.18, "isotope": "17O", "quadrupole_coupling_size_MHz": 8.38, "highest_NQR_line_MHz": 2.5}, "O5": {"Vzz_1e21_V_per_m2": 14.1, "asymmetry": 0.78, "isotope": "17O", "quadrupole_coupling_size_MHz": 8.71, "highest_NQR_line_MHz": 2.39}, "O6": {"Vzz_1e21_V_per_m2": 13.0, "asymmetry": 0.1, "isotope": "17O", "quadrupole_coupling_size_MHz": 8.06, "highest_NQR_line_MHz": 2.41}, "O7": {"Vzz_1e21_V_per_m2": 14.2, "asymmetry": 0.27, "isotope": "17O", "quadrupole_coupling_size_MHz": 8.81, "highest_NQR_line_MHz": 2.61}}}, "ground_state": {"method": "r²SCAN+U", "program": "dft", "energy_above_hull_meV_per_atom": 7, "magnetic_order": "antiferromagnetic"}, "notes_on_the_results": {"notes": ["By Löwdin's projections, As1's p orbital along the axis of Vzz holds 0.63 electrons, and the two across it 0.65 each on average; As2's p orbital along the axis of Vzz holds 0.63 electrons, and the two across it 0.65 each on average. These counts move charge from anions to cations, so they compare only between sites with like neighbours, and to about 0.03 electron. In our tests an imbalance of under 0.2 electron followed the gradient poorly.", "The remaining notes are on the crystal's structure and ground state.", "The electrons with a U may settle in several states, and this is the lowest that a search found in this cell."]}, "run_times": {"this_property": ["r²SCAN+U single point with electric field gradients (40 atoms, 72 k-points, spin-polarised): 2.3 min on 16 vCPUs (AMD EPYC).", "r²SCAN+U single point (40 atoms, 72 k-points, spin-polarised): 2.7 min on 16 vCPUs (AMD EPYC).", "Together these used 81 vCPU-minutes."]}}